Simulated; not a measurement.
{"formula": "Co3Si2O5(OH)4", "space_group": "P31m", "property": "Bader charges", "method": {"name": "r²SCAN+U+rVV10 (U = 2.3 eV on Co), with Bader's analysis of the density", "program": "our DFT code", "known_error": "In our tests on over 100 crystals, our DFT code's and VASP's mean charges of an element differed by 0.01 e in the median, and by about 0.3 e at most, in perchlorates, where our DFT code's match a calculation with all the electrons."}, "notes": ["Sites are numbered by element in the order of the structure's list, and are given only where an element's atoms differ by 0.05 e or more.", "A Bader charge is not an oxidation state: in a salt it's usually smaller, and in an alloy it also counts how the atoms share the space.", "Our own script averages the atoms' charges, and gives any maximum of the density on a bond between two like atoms of a non-metal or metalloid to those atoms.", "The remaining notes are on the crystal's structure and ground state.", "In our tests on oxides, the gap in r²SCAN with a U missed measured ones by 0.5 eV on average, and was about as often too wide as too narrow.", "r²SCAN+U+rVV10 can choose the wrong magnetic order, or give one to a crystal that really has none."], "structure": {"cell": {"a": 5.318, "c": 7.288}, "sites": [["Co", "3c", 0.3339, 0, 0], ["H", "1a", 0, 0, 0.2835], ["H", "3c", 0.656, 0, 0.7274], ["Si", "2b", "1/3", "2/3", 0.3844], ["O", "1a", 0, 0, 0.1515], ["O", "2b", "1/3", "2/3", 0.1657], ["O", "3c", 0.511, 0, 0.4666], ["O", "3c", 0.6632, 0, 0.8595]], "relaxed_in": "r²SCAN+U+rVV10 (U = 2.3 eV on Co)", "starting_structure": "a calculated one from the Open Quantum Materials Database"}, "values": {"mean_charges_e": {"Co": 1.44, "H": 0.58, "Si": 3.33, "O": -1.48}, "charges_of_unlike_sites_e": {"O1": -1.27, "O2": -1.57, "O3": -1.68, "O4": -1.28}, "mean_basin_volumes_Å3": {"Co": 8.9, "H": 2.7, "Si": 2.8, "O": 14.8}}, "ground_state": {"method": "r²SCAN+U+rVV10", "program": "our DFT code", "energy_above_hull_meV_per_atom": 0, "magnetic_order": "antiferromagnetic"}, "run_times": {"this_property": ["Our DFT code, r²SCAN+U+rVV10 single point with Bader charges (36 atoms, 96 k-points, spin-polarised): 2.1 min on 16 vCPUs (Intel Xeon)."]}}